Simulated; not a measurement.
{"formula": "Rb3H6TeO6Cl3", "space_group": "R-3c", "property": "dielectric response", "method": {"name": "r²SCAN perturbation theory, at 0 K", "program": "dft", "known_error": "In our tests against measurements, in r²SCAN, electronic permittivities of main-group and closed-shell compounds were typically 4% too high (65 crystals), but no tested crystal was molecular or hydrogen-bonded."}, "notes": ["Harmonic stretches of bonds to H lie several per cent above the real ones.", "The indices and the reflectance, at normal incidence, hold well below the gap and above the vibrations, and the polarisability is by Clausius and Mossotti's relation. A single permittivity is a mean over directions, and the single index and the reflectance follow from the mean electronic permittivity. The principal indices are listed lowest first, and the birefringence is their spread.", "Tensors have x along a and y in the plane of a and b, and a Born tensor is that of the atom at its site's listed position, with a row for each direction of the field.", "The listed frequencies are harmonic, at Γ and transverse, with each degenerate set given once, and a negative one is imaginary. Stability away from Γ wasn't calculated.", "The values leave out spin–orbit coupling.", "The remaining notes are on the crystal's structure and ground state.", "The gap in r²SCAN is typically 20 to 30% too narrow, by our tests."], "caution": "Some of these results are doubtful; see the notes after them.", "values": {"static_permittivity": null, "electronic_permittivity": 2.42, "ionic_permittivity": null, "refractive_index": 1.55, "principal_refractive_indices": [1.546, 1.558, 1.558], "birefringence": 0.013, "reflectance_below_the_gap": 0.047, "electronic_polarisability_Å3_per_formula_unit": 24.8, "static_permittivity_tensor": null, "electronic_permittivity_tensor": [[2.43, 0, 0], [0, 2.43, 0], [0, 0, 2.39]], "born_charges_e": [{"site": "Rb", "mean": 1.22, "tensor": [[1.2, 0, 0], [0, 1.38, 0.01], [0, 0.02, 1.09]]}, {"site": "H", "mean": 0.58, "tensor": [[0.6, -0.27, 0.26], [-0.48, 0.55, -0.31], [0.44, -0.24, 0.6]]}, {"site": "Te", "mean": 4.27, "tensor": [[4.08, 0.41, 0], [-0.41, 4.08, 0], [0, 0, 4.66]]}, {"site": "Cl", "mean": -1.18, "tensor": [[-1.43, 0, 0], [0, -0.99, -0.04], [0, 0.07, -1.13]]}, {"site": "O", "mean": -1.32, "tensor": [[-1.13, -0.1, 0.11], [-0.13, -1.47, 0.46], [0.18, 0.44, -1.35]]}], "infrared_active_frequencies_cm-1": [-15, 35, 39, 57, 75, 84, 84, 91, 141, 149, 152, 208, 223, 267, 306, 330, 338, 548, 585, 614, 629, 649, 652, 1099, 1102, 1117, 3365, 3367, 3411], "permittivity_that_each_adds": null, "other_optical_frequencies_cm-1": [21, 32, 52, 54, 67, 69, 74, 79, 80, 103, 103, 127, 133, 137, 151, 154, 155, 186, 193, 275, 313, 329, 337, 339, 345, 538, 567, 599, 606, 626, 628, 630, 653, 692, 742, 1095, 1099, 1101, 1102, 1104, 3358, 3405, 3408, 3411, 3438], "highest_polar_longitudinal_frequency_cm-1": 3440}, "structure": {"cell": {"a": 14.614, "c": 10.533}, "sites": [["Rb", "18e", 0.4539, 0, 0.25], ["H", "36f", 0.0599, 0.1459, 0.3469], ["Te", "6b", 0, 0, 0], ["Cl", "18e", 0.2349, 0, 0.25], ["O", "36f", 0.022, 0.1197, 0.8995]], "relaxed_in": "r²SCAN", "starting_structure": "a calculated one from the Materials Project"}, "ground_state": {"method": "r²SCAN", "program": "dft", "energy_above_hull_meV_per_atom": 0, "magnetic_order": "none"}, "notes_on_the_results": {"notes": ["The static permittivity is too unsure to count as a result. A polar vibration, at 15i cm⁻¹, is too near zero to tell whether the crystal would distort, since for such a vibration a real frequency under 21 cm⁻¹ can't be told from an imaginary one. From the electrons and the real vibrations alone, the static permittivity would be 7.22 in the plane of a and b and 4.47 along c, with a mean of 6.31. That leaves out a polar vibration that came out imaginary or at zero, so a real crystal's value may be far higher for a field along that vibration's dipole.", "The lowest optical vibration's kinetic energy is 52% Rb, 22% Cl, 14% Te and 12% O, and the highest one's 94% H.", "The structure's symmetry forbids piezoelectricity."]}, "run_times": {"this_property": ["r²SCAN DFPT Γ-point phonons, permittivity and Born charges with their ground state (38 atoms, 3×3×3 k-mesh): 19 min on 16 vCPUs (AMD EPYC)."]}}